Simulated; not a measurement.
{"formula": "Ac2MnFeO6", "space_group": "Cmmm", "property": "orbital make-up of the electronic states", "method": {"name": "r²SCAN+U (U = 1.7 eV on Mn and 2.5 eV on Fe), with Löwdin's projections of the states", "program": "our DFT code", "known_error": "In our tests on eleven compounds of Cr to Ni, VASP's U, which acts on other orbitals than our DFT code's, gave the d states 1 to 9 points more of the valence edge, in one made the lowest empty state another band's, and moved the d states' centre up by up to 0.4 eV and the anion's p down by up to 0.6 in the five where those were compared, while another choice of orbitals often changes a share by 10 to 60% of itself."}, "notes": ["Our DFT code projects the states on free atoms' orbitals, made orthogonal by Löwdin's method, and our own script averages over energy, so counts and shares are approximate.", "A shell's centre is the mean energy of the middle 80% of its filled states, over all its element's atoms, and its marks are the means around their 10% and 90% points. Its count includes its share of the bonds, so a formally empty shell has one too.", "What a shell has below the lowest energy that is counted, as in the 2s bands of N, O and F, is left out, so its count can be short.", "Energies are from the valence-band top, and states are counted down to −12 eV. A shell may have gaps between its marks, so its centre is a mean and needn't be a level. Weight in a distant band can pull a mark far out, and the centre too.", "The U lowers the filled states of the shell that it acts on and raises the empty ones, so these figures depend on its size.", "The shares of the highest filled and the lowest empty state are means over any states that are degenerate with them. Those within 0.3 eV can differ, since a flatter band nearby can outweigh that state.", "The rest of the states lies in shells that aren't named, such as most elements' outer s, or in no orbital, as between the atoms. Most metals' empty p shells aren't projected on, so their neighbours' counts and shares take in part of that weight.", "The d shell of Ac is wide enough to take in part of the neighbours' states, so its weight in the filled states can be too high.", "The f shell of Ac is empty in the free atom, so its count is mixed in from other states, and its weight in the filled states depends much on the projection.", "The values leave out spin–orbit coupling.", "The remaining notes are on the crystal's structure and ground state.", "In our tests on oxides, the gap in r²SCAN with a U missed measured ones by 0.5 eV on average, and was about as often too wide as too narrow.", "r²SCAN+U can choose the wrong magnetic order, or give one to a crystal that really has none.", "With a U, an order of the d orbitals can distort a crystal far more than it really does."], "caution": "The crystal's structure or ground state is in some doubt; see the notes after the results.", "structure": {"cell": {"a": 7.813, "b": 8.141, "c": 3.959}, "sites": [["Mn", "2a", 0, 0, 0], ["Fe", "2b", 0.5, 0, 0], ["Ac", "4f", 0.25, 0.25, 0.5], ["O", "2c", 0.5, 0, 0.5], ["O", "2d", 0, 0, 0.5], ["O", "4g", 0.243, 0, 0], ["O", "4i", 0, 0.2572, 0]], "relaxed_in": "r²SCAN+U (U = 1.7 eV on Mn and 2.5 eV on Fe)", "starting_structure": "a calculated one from the Alexandria database"}, "values": {"filled_shells": {"Mn 3d": {"electrons_per_atom": 4.9, "centre_eV": -4.23, "lower_mark_eV": -6.2, "upper_mark_eV": -1.3}, "Fe 3d": {"electrons_per_atom": 5.6, "centre_eV": -6.6, "lower_mark_eV": -7.9, "upper_mark_eV": -2.6}, "Ac 6d": {"electrons_per_atom": 1.0, "centre_eV": -4.25, "lower_mark_eV": -6.3, "upper_mark_eV": -2.6}, "Ac 5f": {"electrons_per_atom": 0.4, "centre_eV": -3.89, "lower_mark_eV": -6.5, "upper_mark_eV": -2.3}, "O 2p": {"electrons_per_atom": 4.9, "centre_eV": -3.81, "lower_mark_eV": -6.3, "upper_mark_eV": -2.1}}, "shares_within_0.3_eV_of_the_valence_band_top_percent": {"O 2p": 48, "Mn 3d": 44, "Fe 3d": 2, "the rest": 5}, "shares_within_0.3_eV_of_the_conduction_band_bottom_percent": {"Mn 3d": 57, "O 2p": 29, "Fe 3d": 4, "Ac 5f": 1, "Ac 6d": 1, "the rest": 8}, "shares_of_the_highest_filled_state_percent": {"O 2p": 53, "Mn 3d": 42, "the rest": 4}, "shares_of_the_lowest_empty_state_percent": {"Mn 3d": 62, "O 2p": 25, "Fe 3d": 3, "Ac 6d": 1, "the rest": 8}}, "ground_state": {"method": "r²SCAN+U", "program": "our DFT code", "energy_above_hull_meV_per_atom": 33, "magnetic_order": "antiferromagnetic"}, "notes_on_the_results": {"notes": ["The remaining notes are on the crystal's structure and ground state.", "The crystal's relaxation began in space group P4/mmm with 10 atoms in the primitive cell, and didn't keep that symmetry.", "Against the structure on which the magnetic orders were first compared, the lowest one's relaxation strains the crystal by up to 3.6% and shifts atoms by up to 0.10 Å.", "The electrons with a U may settle in several states, and this is the lowest that a search found in this cell."]}, "run_times": {"this_property": ["Our DFT code, r²SCAN+U single point with density of states (20 atoms, 5×5×5 k-mesh, 10×10×10 k-mesh for the density of states, spin-polarised): 1.9 min on 16 vCPUs (Intel Xeon)."]}}